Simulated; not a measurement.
{"formula": "ScCl3", "space_group": "R-3", "property": "relaxed structure and ground state", "method": {"name": "BLYP", "program": "dft", "in_general": "The crystal is relaxed with density functional theory in a plane-wave PAW code, using BLYP, a GGA functional, with spin. DFT starts from a learned potential's guess (PET-MAD or PET-OMat) where that lies near the starting structure, and from the starting structure too where the guess goes far. A few collinear magnetic orders are tried wherever a moment survives, and the relaxation keeps the starting symmetry unless such an order lowers it. All this is at 0 K, for perfectly ordered crystals, without zero-point energy, spin–orbit coupling, a Hubbard U or long-range dispersion forces."}, "caution": "Some of these results are doubtful; see the notes after them.", "structure": {"cell": {"a": 6.617, "c": 31.942}, "sites": [["Sc", "6c", 0, 0, 0.1667], ["Cl", "18f", 0, 0.3737, 0.5451]], "relaxed_in": "BLYP", "starting_structure": "a measured one from the Crystallography Open Database", "before_relaxation": {"space_group": "R-3", "cell": {"a": 6.378, "c": 17.79}, "sites": [["Sc", "6c", 0, 0, 0.1667], ["Cl", "18f", 0.001, 0.3457, 0.5791]]}}, "values": {"volume_Å3_per_atom": 50.47, "density_g_per_cm3": 1.24, "formation_energy_eV_per_atom": -2.241, "band_gap_eV": 3.81, "least_direct_gap_eV": 3.81, "magnetic_order": "none"}, "measured": ["The calculation began from the structure of COD 1558410 (Acta Chemica Scandinavica, 1994, doi:10.3891/acta.chem.scand.48-0294)."], "notes_on_the_results": {"notes": ["Relaxed ScCl₃: space group R-3, 8 atoms in the primitive cell, 50.47 Å³ per atom, 1.24 g/cm³", "Neighbours: Sc has 6 Cl at 2.53 Å [ScCl₆ octahedron, angles 82 to 97°]. Cl has 2 Sc at 2.53 Å (98° apart). The shortest Sc–Sc distance is 3.82 Å.", "The strongest bonds, judged by their lengths, form layers.", "DFT ends in this structure from a learned potential's guess, which lay near the starting structure.", "Formation energy: −2.241 eV per atom, from hcp Sc (space group P6_3/mmc) and Cl₂ molecules.", "Magnetism: no moments survive from a start with parallel spins.", "Band gap (BLYP): 3.81 eV, direct, at the zone-boundary point k = (0.5, 0, 0.5). Here k is in the reciprocal axes of the conventional cell."], "on_the_method": {"caveats": ["Its layers, chains or molecules are all but unbound in this functional, so its volume probably depends on where the relaxation stopped."]}}, "run_times": {"this_calculation": ["BLYP single point (8 atoms, 50 k-points, spin-polarised): 10 s on 4 vCPUs (AMD EPYC).", "BLYP relaxation, 2 runs (8 atoms): 5 s (32 k-points, 2 steps) and 56 s (50 k-points, 29 steps) on 4 vCPUs.", "BLYP relaxation (8 atoms, 108 k-points, 2 steps): 5 s on 16 vCPUs (Intel Xeon).", "BLYP single point with band energies, 3 runs (8 atoms, 32 k-points): from 8 s (bands at 51 k-points) to 10 s (bands at 30 k-points) on 4 vCPUs (AMD EPYC), summing to 26 s.", "Together these used 7.8 vCPU-minutes."]}}